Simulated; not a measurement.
{"formula": "Mg4In3", "space_group": "Immm", "property": "orbital make-up of the electronic states", "method": {"name": "r²SCAN, with Löwdin's projections of the states", "program": "our DFT code", "known_error": "In our tests on 61 crystals, our DFT code and VASP agreed within 0.05 eV on a centre and 1 point on a share nine times in ten, but another choice of orbitals often changes a share by 10 to 60% of itself, and typically moves a centre by 0.1 eV, or by 0.3 for an early metal's d and 0.7 for a metal's p."}, "notes": ["Our DFT code projects the states on free atoms' orbitals, made orthogonal by Löwdin's method, and our own script averages over energy, so counts and shares are approximate.", "A shell's centre is the mean energy of the middle 80% of its filled states, over all its element's atoms, and its marks are the means around their 10% and 90% points. Its count includes its share of the bonds, so a formally empty shell has one too.", "Energies are from the Fermi level, and states are counted down to −17 eV. A shell may have gaps between its marks, so its centre is a mean and needn't be a level. Weight in a distant band can pull a mark far out, and the centre too.", "Densities of states are of both spins, and are converged to about 5%, except beside narrow peaks and in dips. Those at the Fermi level are averaged over about 0.1 eV, so beside a steep edge they take in its tail.", "The rest of the states lies in shells that aren't named, such as most elements' outer s, or in no orbital, as between the atoms. Most metals' empty p shells aren't projected on, so their neighbours' counts and shares take in part of that weight.", "These states are calculated without spin–orbit coupling, which would split In 5p."], "structure": {"cell": {"a": 3.234, "b": 4.399, "c": 22.286}, "sites": [["Mg", "4i", 0, 0, 0.2873], ["Mg", "4i", 0, 0, 0.4288], ["In", "2a", 0, 0, 0], ["In", "4i", 0, 0, 0.1464]], "relaxed_in": "r²SCAN", "starting_structure": "a calculated one from the Alexandria database"}, "values": {"filled_shells": {"In 5s": {"electrons_per_atom": 1.5, "centre_eV": -5.44, "lower_mark_eV": -8.3, "upper_mark_eV": -1.4}, "In 5p": {"electrons_per_atom": 2.9, "centre_eV": -2.9, "lower_mark_eV": -6.4, "upper_mark_eV": -0.6}}, "states_at_the_fermi_level_per_eV_per_atom": 0.37, "mean_states_per_eV_per_atom_in_ranges_from_the_fermi_level": {"−1.5 to 0 eV": 0.37, "−0.3 to 0 eV": 0.37, "0 to 0.3 eV": 0.36, "0 to 1.5 eV": 0.39}, "shares_at_the_fermi_level_percent": {"In 5p": 49, "In 5s": 13, "the rest": 38}, "states_at_the_fermi_level_per_eV_per_atom_of_its_element": {"In 5s": 0.12, "In 5p": 0.43}}, "ground_state": {"method": "r²SCAN", "program": "our DFT code", "energy_above_hull_meV_per_atom": 9, "magnetic_order": "none"}, "notes_on_the_results": {"notes": ["Within 1.5 eV of the Fermi level the density of states, per eV and atom and averaged over about 0.1 eV, is highest (0.43) at +1.10 eV. Within 1.5 eV of the Fermi level it is lowest (0.35) at +0.35 eV."]}, "run_times": {"this_property": ["Our DFT code, r²SCAN single point with density of states (7 atoms, 11×11×11 k-mesh, 20×20×20 k-mesh for the density of states): 51 s on 16 vCPUs (AMD EPYC)."]}}